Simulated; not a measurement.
{"formula": "LaYCo2Ge2C", "space_group": "Cm", "property": "relaxed structure and formation energy", "method": {"name": "r²SCAN", "program": "dft", "known_error": "On magnetic metals in our tests, it missed measured formation enthalpies by 0.08 eV per atom and volumes by 2% on average. Its competing phases and elements may have used any of our builds. Put on one zero, their energies agreed within 0.13 meV per atom in nine of ten, but about one magnetic run in fifty ended in another state."}, "notes": ["A learned potential took the relaxation's first steps, and DFT finished it. No distortion of lower symmetry was looked for, except any that an order of spins or orbitals brings, so the crystal may be unstable against one.", "The hull is built from a list of measured and predicted phases of these elements, in the same method. Most of those were relaxed by a learned potential and then loosely by DFT, which in a few left the potential's cell as it was.", "In our tests the cohesive energies of 22 transition metals missed by 0.4 eV per atom on average, and a compound carries its elements' errors in proportion.", "The states at the Fermi level are averaged over about 0.1 eV.", "A label such as Co1 counts that element's sites, in the structure's order.", "Our list of phases has no other structure of this formula, so none was compared.", "r²SCAN puts the magnetic metals Cr, Fe and Co too low in energy beside many of their compounds, so one that has been made can seem unstable, most of all where that element is among its competing phases. In our tests, the formation energies of CoSb, Co₂P, Zr₂Co, HfCo₂, FeGe, FeSi and Cr₃Si lay about 0.1 to 0.2 eV per atom above measured ones, but those of Pt's alloys with Cr or Fe (CrPt₃, FePt, FePt₃ and Fe₃Pt) lay about as far below.", "r²SCAN can give a metal moments that are too large, or that the real one lacks, and can choose the wrong order."], "structure": {"cell": {"a": 10.994, "b": 4.021, "c": 7.031, "beta": 129.07}, "sites": [["La", "2a", 0, 0, 0], ["Y", "2a", 0.1159, 0, 0.5907], ["Co", "2a", 0.3739, 0, 0.2235], ["Co", "2a", 0.7489, 0, 0.3805], ["Ge", "2a", 0.3888, 0, 0.5754], ["Ge", "2a", 0.7295, 0, 0.0178], ["C", "2a", 0.5654, 0, 0.3165]], "relaxed_in": "r²SCAN", "before_relaxation": {"source": "a calculated one from the Open Quantum Materials Database", "space_group": "Cm", "cell": {"a": 10.995, "b": 4.028, "c": 7.034, "beta": 128.84}, "sites": [["La", "2a", 0, 0, 0], ["Y", "2a", 0.1168, 0, 0.5905], ["Co", "2a", 0.3733, 0, 0.2226], ["Co", "2a", 0.7479, 0, 0.3783], ["Ge", "2a", 0.3883, 0, 0.5766], ["Ge", "2a", 0.7296, 0, 0.0152], ["C", "2a", 0.5641, 0, 0.313]]}}, "values": {"formation_energy_eV_per_atom": -0.572, "energy_above_hull_meV_per_atom": 23, "cohesive_energy_eV_per_atom": 5.27, "band_gap_eV": 0.0, "states_at_fermi_level_per_eV_per_atom": 0.47, "unenhanced_sommerfeld_coefficient_mJ_per_K2_per_mol_of_atoms": 1.12, "density_g_per_cm3": 6.92, "volume_Å3_per_atom": 17.23, "magnetic_order": "antiferromagnetic", "kind_of_order_is_decided_in_this_method": true, "net_moment_μB_per_formula_unit": 0.0, "dimensions_of_bonding": 3, "is_polar": true, "nearest_neighbours_Å": {"Co–C": 1.77, "Co–Ge": 2.37, "Y–C": 2.59, "La–C": 2.74}, "neighbours": {"La": "2 C at 2.74 Å (95° apart), 5 Ge (1 at 3.05, 2 at 3.14 and 2 at 3.17 Å), 6 Co at 3.08 to 3.38 Å and 4 Y (1 at 3.49, 1 at 3.81 and 2 at 3.85 Å) [1 more Ge at 3.58 Å]", "Y": "2 C at 2.59 Å (102° apart), 6 Co at 3.02 to 3.45 Å, 5 Ge (1 at 3.07 and 4 at 3.15 Å) and 4 La (1 at 3.49, 1 at 3.81 and 2 at 3.85 Å) [1 more Ge at 3.56 Å]", "Co1": "1 C at 1.77 Å, 3 Ge (1 at 2.37 and 2 at 2.40 Å), 2 Co at 3.01 Å, 2 Y at 3.02 Å and 3 La (2 at 3.34 and 1 at 3.35 Å)", "Co2": "1 C at 1.77 Å, 3 Ge (2 at 2.37 and 1 at 2.42 Å), 2 Co at 3.01 Å, 3 La (2 at 3.08 and 1 at 3.38 Å) and 3 Y (1 at 3.31 and 2 at 3.33 Å)", "Ge1": "3 Co at 2.37 Å, 1 Ge at 3.00 Å, 3 Y (1 at 3.07 and 2 at 3.15 Å) and 2 La at 3.14 Å [1 more La at 3.58 Å]", "Ge2": "3 Co (2 at 2.40 and 1 at 2.42 Å), 1 Ge at 3.00 Å, 3 La (1 at 3.05 and 2 at 3.17 Å) and 2 Y at 3.15 Å [1 more Y at 3.56 Å]", "C": "2 Co at 1.77 Å (175° apart), 2 Y at 2.59 Å and 2 La at 2.74 Å [CCo₂Y₂La₂ octahedron, angles 82 to 102°]"}, "lowest_mixture_of_other_formulas": [{"formula": "La2Co2Ge2C", "space_group": "C2/m", "share_of_atoms": 0.5, "formation_energy_eV_per_atom": -0.567, "structure_is_from": "Alexandria"}, {"formula": "Y2Co2Ge2C", "space_group": "C2/m", "share_of_atoms": 0.5, "formation_energy_eV_per_atom": -0.625, "structure_is_from": "OQMD"}], "energy_above_that_mixture_meV_per_atom": 23}, "notes_on_the_results": {"notes": ["The formation energy is relative to double hcp La, hcp Y (ferromagnetic in r²SCAN, unlike the real metal; the moments lower that metal by about 40 meV per Y atom), ferromagnetic fcc Co (lower in r²SCAN than its usual form), diamond Ge and graphite."]}, "run_times": {"relaxation_and_ground_state": ["The learned potential PET-OMat, first guess at the structure, which DFT may not use (7 atoms): 10 s on 4 vCPUs (AMD EPYC).", "r²SCAN single point, 8 runs (7 atoms): from 17 s (288 k-points, light settings) to 34 s (300 k-points, spin-polarised, light settings) on 4 vCPUs (AMD EPYC), summing to 3.6 min.", "r²SCAN single point, 16 runs (spin-polarised): from 17 s (14 atoms, 144 k-points, light settings) to 64 s (14 atoms, 384 k-points) on 16 vCPUs (AMD EPYC), summing to 9.5 min.", "r²SCAN relaxation, 5 runs (spin-polarised): from 32 s (7 atoms, 360 k-points, 6 steps) to 77 s (28 atoms, 90 k-points, 6 steps) on 16 vCPUs (AMD EPYC), summing to 3.8 min.", "r²SCAN single point (7 atoms, 288 k-points, spin-polarised, light settings): 5.1 min on 4 vCPUs (AMD EPYC).", "r²SCAN single point with band energies (14 atoms, 384 k-points, bands at 482 k-points, spin-polarised): 3.5 min on 16 vCPUs (AMD EPYC).", "Together these used 5.1 vCPU-hours."]}}